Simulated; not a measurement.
{"property": "capture of carriers at a defect's level", "host": "germanium", "formula": "Ge", "space_group": "Fd-3m", "defect": "O on a site of Ge", "symbol": "O_Ge", "level": "(-1/-2)", "series": ["Capture at the levels of O_Ge in germanium", "Capture at the (-1/-2) level of O_Ge in germanium, alone and with a neighbouring defect", "Capture at the (-1/-2) level of defects on a site of Ge in germanium", "Capture at the (-1/-2) level of O on a group-IV site, in several hosts"], "method": "Every value is calculated by DFT, and not measured, in our plane-wave PAW DFT code. Each is under its method's name: the screened hybrid HSE06; DD-r²SCAN, which is r²SCAN with a share of 1/ε∞ = 0.065 of unscreened exact exchange; the middle-range hybrid HISS; or plain r²SCAN, whose gap is too narrow. The cell has 216 sites, on the measured lattice (at 298 K, doi:10.1107/S0021889875010965), with a shifted 2×2×2 k-mesh and smooth cutoffs centred on 510 eV (HSE06 and HISS) and 540 eV (DD-r²SCAN and r²SCAN). The defect's runs and the band edges take large frozen cores for Ge. Each charge's start came from a search of many sites, shapes and spins in r²SCAN and HSE06. HSE06 relaxed those starts. To find two states that a downhill path joins, one charge's structure is then given the other charge and relaxed. Each method relaxed both states at those spins, and followed each along the line through the minima, with closed shells kept unpolarised. Lower electronic states were searched for at both minima's structures, and not at the other points. The points take a looser SCF tolerance than the default, which moved a test's energy by under 0.2 meV. Where the carrier leaves its orbital on the defect, the difference of the two curves is extended as a straight line. Levels have Kumagai and Oba's correction (Phys. Rev. B 89, 195205), and count from that method's own band edges. Cross-sections follow Alkauskas, Yan and Van de Walle (Phys. Rev. B 90, 075202), on each method's anharmonic curves. All take HSE06's electron–phonon coupling with the bands within 26 meV of the edge, uncorrected for the cell's charge, and a point charge's Sommerfeld factor at HSE06's harmonic mean mass. That analysis is by our own code. There is no spin–orbit coupling, dispersion term, vibrational entropy or narrowing of the gap by vibrations.", "lab_check": {"result": "This kind missed most of the marks that were set before it was compared with measurements. Only its levels passed. The figures are HSE06's, mostly for Si, Ge and GaN, and no gate oxide or silicon nitride was checked.", "levels": "Passed in HSE06 and DD-r²SCAN, and missed in the other two. 55 of 57 were found, and missed by 0.13 eV on average (10% of the gap), and by up to 0.67. DD-r²SCAN's missed by 0.13, HISS's by 0.18 and r²SCAN's by 0.28. Differences within a host missed by 0.14 eV, which is 90% of their mean size, though those over 0.2 eV had the right sign in 93% of pairs. The only three in oxides (Ga₂O₃ and ZnO) were all about 0.4 eV too shallow (34 to 71% of their depth). HSE06's gaps of GaN and AlN are 8% too narrow, and the other hybrids' 5 to 16% too wide. Oxides' gaps may be further off.", "relaxation_energies": "Missed. 20 were too large by 0.17 eV on average (53% of the measured mean), as an offset and not a factor, and the other hybrids' were larger still. In GaN about 0.07 eV of that comes from how the measured ones are defined. Changes within a host were good to 28%, and those over 0.1 eV had the right sign in 96% of pairs. Ten phonon energies were 37% too low, largely as they leave out the ions beyond the cell.", "light": "Missed. All 16 energies were too low, by 0.45 eV on average (17%; DD-r²SCAN's missed by 12% and HISS's by 11%) and by up to 1.3 in ZnO, though changes over 0.2 eV within a host all had the right sign. Ten widths in GaN were within 11% on average, but their order was unreliable.", "cross_sections": "Missed badly. 30 of 44 got a value. The 16 that release under three times their relaxation energy were off by a median factor of 10, and by up to 10⁵. The other 14 were off by a median factor of about 6,000, and by up to 10¹⁰ or more, nearly all too low, as were all 7 at attractive centres.", "barriers": "Missed. The cross-sections' own had a value for only 11, which missed by 0.02 eV on average, or as much as their size. Of the 16 classical barriers on the curves, 8 were under 0.1 eV, and the rest were 0.12 to 2.3 eV. So a high barrier or a small cross-section here doesn't show that the real capture is slow."}, "known_error": "A random sample, of 69 levels of 25 defects, was repeated in HSE06 in a cell about twice as large, at one k-point. In gaps over 2 eV the levels moved by 0.3% of the gap on average, the relaxation energies by 1.5% of their mean and the barriers by 5% of theirs. In narrower gaps those were 1.3%, 7% and 27%, the last mostly in a few cases. Cross-sections typically moved under twofold, but at worst by over 10⁵ (in Ge). By the later, fuller set of those repeats, about one in nine distances between the minima, and one in seven Huang–Rhys factors, moved by 10% or more. Searching 26 crossings in all coordinates changed their barriers by about 20% of their mean, and lowered 5 by over 0.1 eV. In a small cell, VASP's HSE06 repeated 172 sums of the two relaxation energies to 0.3% of their mean in the wider gaps, and to 0.5% in the narrower. In one more it ended in another electronic state, and was 55% higher. A barrier that rests on an extended curve is rough. Searching 47 defects again, with three times the random moves, found a state that was over 0.1 eV lower at 5 of their 154 stable charges (3%), all in oxides.", "definitions": "Q is the mass-weighted distance along the straight line from the higher charge's minimum (x = 0) to the lower's (x = 1). A charge's relaxation energy is its energy at the other's structure above its own minimum. Its phonon energy is from the cell's curvature along Q about that minimum, and its Huang–Rhys factor counts the phonons in its relaxation. A barrier on the curves is the least classical energy at which the two states meet, with the carrier at its band's edge. Tunnelling or a crossing off the line can make a real activation energy far lower, and a repulsive centre's field adds to it. Marcus's is (released − λ)²/4λ, for the mean relaxation energy λ, where the two are within twofold. A capture is inverted if it releases more than the final charge's relaxation energy. Light's energies are vertical ones, between the level and that band's edge. They're given where they lie in the gap and both charges keep the carrier on the defect, and don't show that it glows. A width is at half height, for a Gaussian. It takes one vibration along the line for all those in the cell, and so is narrower than they would give wherever soft and stiff ones both take part. A cross-section is for direct capture by many phonons alone, into one final structure, and is the coefficient over √(3kT/m), with the density-of-states mass. It leaves out capture through excited or hydrogen-like states, other vibrations, Auger capture and light, so a real one can be far larger. The carrier is taken to be in its band, though many oxides trap holes by themselves. A host's atom between the sites, with an empty site beside it, has sometimes just swung aside by about 1 Å, with its bonds whole. A small v is a vacancy.", "notes_with_values_in_HSE06_unless_they_name_another_method": ["Some of these results are doubtful; see the notes after them."], "band_gap_eV": {"HSE06": 0.79, "DD-r²SCAN": 0.7, "HISS": 1.06, "r²SCAN": 0.45}, "level_above_valence_band_eV": {"HSE06": 0.59, "DD-r²SCAN": 0.56, "HISS": 0.78, "r²SCAN": 0.42}, "distance_between_the_minima_u½Å": {"HSE06": 2.75, "DD-r²SCAN": 2.56, "HISS": 2.6, "r²SCAN": 2.65}, "longest_move_of_an_atom_Å": {"HSE06": 0.14, "DD-r²SCAN": 0.14, "HISS": 0.14, "r²SCAN": 0.22}, "states": [{"charge": -1, "net_spin_μB": 1, "structure_in_HSE06": "One O lies between the sites, with 2 Ge at 1.82 Å. A 4-fold site of Ge is empty, 1.07 Å from the O.", "relaxation_energy_eV": {"HSE06": 0.14, "DD-r²SCAN": 0.12, "HISS": 0.15, "r²SCAN": 0.11}, "phonon_energy_meV": {"HSE06": 12, "DD-r²SCAN": 13, "HISS": 14, "r²SCAN": 12}, "Huang_Rhys_factor": {"HSE06": 11.0, "DD-r²SCAN": 9.6, "HISS": 11.0, "r²SCAN": 8.9}}, {"charge": -2, "net_spin_μB": 0, "structure_in_HSE06": "One O lies between the sites, with 2 Ge at 1.80 to 1.81 Å. A 4-fold site of Ge is empty, 1.21 Å from the O.", "relaxation_energy_eV": {"HSE06": 0.13, "DD-r²SCAN": 0.12, "HISS": 0.14, "r²SCAN": 0.1}, "phonon_energy_meV": {"HSE06": 12, "DD-r²SCAN": 12, "HISS": 13, "r²SCAN": 11}, "Huang_Rhys_factor": {"HSE06": 11.0, "DD-r²SCAN": 9.6, "HISS": 11.0, "r²SCAN": 9.3}}], "electron_capture": {"reaction": "O_Ge(-1) + e⁻ → O_Ge(-2)", "centre": "repulsive", "energy_released_eV": {"HSE06": 0.2, "DD-r²SCAN": 0.15, "HISS": 0.28, "r²SCAN": 0.02}, "barrier_on_the_curves_eV": {"HSE06": 0.01, "DD-r²SCAN": 0.0, "HISS": 0.04, "r²SCAN": 0.02}, "Marcus's_barrier_eV": {"HSE06": 0.01, "DD-r²SCAN": 0.0, "HISS": 0.03, "r²SCAN": 0.02}, "emitted_light_eV": {"HSE06": 0.07, "HISS": 0.14}, "its_width_at_0_K_eV": {"HISS": 0.1}, "absorbed_light_that_frees_the_carrier_eV": {"HSE06": 0.33, "DD-r²SCAN": 0.27, "HISS": 0.43, "r²SCAN": 0.13}, "direct_multiphonon_cross_section_at_300_K_cm²": {"HSE06": 1.2e-15, "DD-r²SCAN": 1.2e-15, "HISS": 5e-16, "r²SCAN": 2.3e-16}, "its_range_among_the_hybrids_in_decades": 0.4, "in_HSE06": {"coupling_eV_per_u½Å": 0.0093, "coupling_taken_at": "O_Ge(-2)", "Sommerfeld_factor_at_300_K": 0.17, "coefficient_at_300_K_cm³_per_s": 3e-08, "cross_section_cm²": {"150 K": 7.5e-16, "450 K": 1.2e-15}, "its_activation_energy_near_300_K_eV": 0.01}}, "hole_capture": {"reaction": "O_Ge(-2) + h⁺ → O_Ge(-1)", "centre": "attractive", "energy_released_eV": {"HSE06": 0.59, "DD-r²SCAN": 0.56, "HISS": 0.78, "r²SCAN": 0.42}, "barrier_rests_on_an_extended_curve_in": "HSE06, DD-r²SCAN, HISS and r²SCAN", "barrier_on_the_curves_eV": {"HSE06": "0.4 to 0.6, by where the extension begins", "DD-r²SCAN": 0.38, "HISS": 0.77, "r²SCAN": 0.27}, "Marcus's_barrier_eV": {"HSE06": 0.41, "DD-r²SCAN": 0.4, "HISS": 0.7, "r²SCAN": 0.24}, "emitted_light_eV": {"HSE06": 0.46, "DD-r²SCAN": 0.43, "HISS": 0.63, "r²SCAN": 0.32}, "its_width_at_0_K_eV": {"HSE06": 0.09, "DD-r²SCAN": 0.09, "HISS": 0.11, "r²SCAN": 0.08}, "absorbed_light_that_frees_the_carrier_eV": {"HSE06": 0.72, "DD-r²SCAN": 0.67, "HISS": 0.92}, "doubts_on_the_cross_section": "An attractive centre often captures much faster through its hydrogen-like states.", "direct_multiphonon_cross_section_at_300_K_cm²": {"DD-r²SCAN": 1.6e-18, "HISS": 2.6e-23, "r²SCAN": 6e-17}, "its_range_among_the_hybrids_in_decades": 4.8, "in_HSE06": {"coupling_eV_per_u½Å": 0.025, "coupling_taken_at": "O_Ge(-2)", "Sommerfeld_factor_at_300_K": 5.9}}, "agreement_between_methods": {"the_level_lies": {"in the gap's upper half": "HSE06, DD-r²SCAN, HISS and r²SCAN"}, "the_lower_barrier_on_the_curves_is": {"the electron's": "DD-r²SCAN, HISS and r²SCAN"}, "the_electron's_capture_is": {"inverted": "HSE06, DD-r²SCAN and HISS", "not inverted": "r²SCAN"}, "the_hole's_capture_is": {"inverted": "HSE06, DD-r²SCAN, HISS and r²SCAN"}, "range_of_λ_among_the_hybrids_as_percent_of_its_mean": 19}, "atoms_in_HSE06": {"orbital_that_takes_the_carrier": "By Löwdin's projections at x = 0.5 and one k-point, which can make like atoms differ, it has 21% on Ge4 (mostly p), 20% on Ge3 (mostly p), 5% on Ge5 (mostly p) and 5% on Ge6 (mostly p), and 15% on the half of the atoms that is furthest from the defect.", "bonds_and_near_distances_that_change_most_Å_from_-1_to_-2": ["Ge5–Ge7 2.485 → 2.455", "Ge8–Ge6 2.485 → 2.456", "Ge5–Ge3 2.541 → 2.516", "Ge6–Ge4 2.540 → 2.516", "Ge9–Ge7 2.471 → 2.451", "Ge8–Ge10 2.471 → 2.452"], "columns": "atom | place at x = 0, in Å from the defect's middle | move to x = 1, in Å | moments at x = 0 and 1, in μB", "nearest_atoms": ["O1 | 0.00 0.00 -0.53 | 0.01 0.01 -0.14 | 0.03 0.00", "Ge1 | -1.23 1.23 -1.06 | -0.01 0.01 -0.01 | 0.01 0.00", "Ge2 | 1.23 -1.23 -1.06 | 0.01 -0.01 -0.01 | 0.01 0.00", "Ge3 | -1.14 -1.14 1.90 | -0.01 -0.01 -0.13 | 0.18 0.00", "Ge4 | 1.14 1.14 1.90 | 0.00 0.00 -0.13 | 0.19 0.00", "Ge5 | -2.69 -2.69 0.62 | -0.05 -0.05 0.04 | 0.06 0.00", "Ge6 | 2.69 2.69 0.62 | 0.05 0.05 0.04 | 0.06 0.00", "Ge7 | -4.18 -4.18 1.93 | -0.04 -0.04 0.00 | 0.03 0.00", "Ge8 | 4.18 4.18 1.93 | 0.04 0.04 0.00 | 0.03 0.00", "Ge9 | -5.63 -5.63 0.55 | -0.03 -0.03 0.00 | 0.02 0.00", "Ge10 | 5.62 5.62 0.55 | 0.02 0.02 0.00 | 0.02 0.00"]}, "curves_in_HSE06": {"columns": "x | Q in u½Å | the cell's energy in eV above its own minimum, of O_Ge(-1) | of O_Ge(-2). Brackets mark a point that the curve leaves out, as one charge's electrons are changing their state there or before it, and a dash one that wasn't obtained.", "points": ["-4.44 | -12.21 | 2.697 | –", "-3.07 | -8.45 | 1.356 | –", "-2.03 | -5.58 | 0.605 | (1.082)", "-1.00 | -2.76 | 0.146 | 0.507", "0.00 | 0.00 | 0.000 | 0.127", "0.25 | 0.69 | 0.009 | 0.071", "0.50 | 1.38 | 0.035 | 0.032", "0.75 | 2.06 | 0.077 | 0.008", "1.00 | 2.75 | 0.135 | 0.000", "2.05 | 5.64 | (0.524) | 0.140", "3.17 | 8.74 | (1.083) | 0.602", "4.31 | 11.86 | – | 1.407", "5.47 | 15.06 | – | 2.608"]}, "host_crystal": {"primitive_cell_Å": ["0.0000 2.8289 -2.8289", "-2.8285 -2.8288 0.0000", "0.0000 2.8289 2.8289"], "supercell_matrix": [[3, 6, 3], [3, 0, 3], [3, 0, -3]], "nearest_image_Å": 17, "means_over_directions_in_HSE06": {"optical_permittivity": 15.36, "static_permittivity": 15.4}, "masses_of_one_band_and_valley_in_HSE06": {"electron": {"density_of_states": 0.21, "harmonic_mean": 0.12}, "hole": {"density_of_states": 0.39, "harmonic_mean": 0.077}}}, "notes_on_the_results": {"notes_with_values_in_HSE06_unless_they_name_another_method": ["In O_Ge(-1), O has left its site.", "In O_Ge(-2), O has left its site.", "In HSE06 the range of the hole's barrier includes an extension from a point at which two orbitals seem to mix, which tends to be too high."]}, "run_times": ["HSE06 relaxation and search for lower electronic states in our DFT code, 3 runs (216 atoms): 59 to 81 s each on one H100.", "HSE06 in our DFT code: both charges' relaxations, the points of both curves, and the searches for lower electronic states (216 atoms): 614 s on one H100.", "HSE06 relaxation of the perfect supercell, and band edges in the primitive cell, in our DFT code (216 atoms): 19 s on one H200.", "HSE06 electron–phonon couplings with the band edges in our DFT code (216 atoms): 192 s on one H100.", "DD-r²SCAN in our DFT code: both charges' relaxations, the points of both curves, and the searches for lower electronic states (216 atoms): 859 s on one H100.", "DD-r²SCAN relaxation of the perfect supercell, and band edges in the primitive cell, in our DFT code (216 atoms): 22 s on one H200.", "HISS in our DFT code: both charges' relaxations, the points of both curves, and the searches for lower electronic states (216 atoms): 721 s on one H100.", "HISS relaxation of the perfect supercell, and band edges in the primitive cell, in our DFT code (216 atoms): 33 s on one H200.", "r²SCAN in our DFT code: both charges' relaxations, the points of both curves, and the searches for lower electronic states (216 atoms): 3,911 s on 32 vCPUs (AMD EPYC).", "r²SCAN relaxation of the perfect supercell, and band edges in the primitive cell, in our DFT code (216 atoms): 107 s on 32 vCPUs (AMD EPYC)."]}